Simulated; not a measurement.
{"formula": "ZrSe2", "space_group": "P-3m1", "property": "relaxed structure and ground state", "method": {"name": "SCAN", "program": "VASP 6.6.1", "in_general": "The crystal is relaxed with density functional theory in VASP, a plane-wave PAW code, using SCAN, a meta-GGA functional, with spin. DFT starts from a learned potential's guess (PET-MAD or PET-OMat) where that lies near the starting structure, and from the starting structure too where the guess goes far. A few collinear magnetic orders are tried wherever a moment survives, and the relaxation keeps the starting symmetry unless such an order lowers it. All this is at 0 K, for perfectly ordered crystals, without zero-point energy, spin–orbit coupling, a Hubbard U or long-range dispersion forces. VASP gives the energies, forces and stresses, and our own optimiser moves the atoms and the cell, with the stress corrected for the finite cutoff."}, "values": {"volume_Å3_per_atom": 26.57, "density_g_per_cm3": 5.19, "formation_energy_eV_per_atom": -1.532, "band_gap_eV": 0.73, "least_direct_gap_eV": 1.42, "magnetic_order": "none"}, "structure": {"cell": {"a": 3.804, "c": 6.361}, "sites": [["Zr", "1a", 0, 0, 0], ["Se", "2d", "1/3", "2/3", 0.2458]], "relaxed_in": "SCAN", "starting_structure": "a calculated one from the Materials Project", "before_relaxation": {"space_group": "P-3m1", "cell": {"a": 3.811, "c": 6.4}, "sites": [["Zr", "1a", 0, 0, 0], ["Se", "2d", "1/3", "2/3", 0.2441]]}}, "notes_on_the_results": {"notes": ["Relaxed ZrSe₂: space group P-3m1, 3 atoms in the primitive cell, 26.57 Å³ per atom, 5.19 g/cm³", "Neighbours: Zr has 6 Se at 2.70 Å [ZrSe₆ octahedron]. Se has 3 Zr at 2.70 Å. The shortest Zr–Zr distance is 3.80 Å.", "The strongest bonds, judged by their lengths, form layers, and the shortest contact between those is Se–Se at 3.91 Å.", "Formation energy: −1.532 eV per atom, from ω-Zr (space group P6/mmm; SCAN puts this form 15 meV per atom lower than hcp Zr) and trigonal Se (space group P3_121).", "Magnetism: no moments survive from a start with parallel spins.", "Band gap (SCAN): 0.73 eV, indirect, from Γ to L. The least direct gap is 1.42 eV, at Γ."]}, "run_times": {"this_calculation": ["VASP, SCAN single point, 2 runs (3 atoms): 44 s (288 k-points) and 8.1 min (75 k-points, spin-polarised, light settings) on 4 vCPUs (Intel Xeon).", "The learned potential PET-OMat, finite-difference Hessian to precondition DFT's relaxation, 2 runs (3 atoms): 9 to 11 s each on 4 vCPUs (AMD EPYC).", "VASP, SCAN relaxation, 2 runs (3 atoms, 3 steps): 59 s (144 k-points) and 88 s (288 k-points) on 4 vCPUs (Intel Xeon).", "VASP, SCAN single point with band energies (3 atoms, 288 k-points, bands at 247 k-points): 2.2 min on 4 vCPUs (Intel Xeon).", "Together these used 55 vCPU-minutes."]}}